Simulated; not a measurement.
{"title": "Ligand's removal by a hydrogen atom, on α-cristobalite SiO₂(101) with 4.9 single silanols per nm²: first AlEt₃ monomer binds at O–H and loses Et as C₂H₆; and in this step an H atom takes the grafted group's Et, as C₂H₆", "sort": "ligand's removal by a hydrogen atom", "process": "Steps of this sort occur in a plasma's half-cycle of atomic layer deposition. These molecules and this surface are one of many combinations that were calculated for comparison, and need not be a working process.", "equation": "O–AlEt₂* + H → O–AlEt* + C₂H₆", "notation": "A star marks what is bound to the surface. The atoms before a grafted atom count the surface's hydrogens that its ligands have taken, and it may be bonded to more. Et is ethyl.", "surface": "α-cristobalite SiO₂(101) with 4.9 single silanols per nm², carrying the product of O–H* + AlEt₃ → O–AlEt₂* + C₂H₆. Its Al atom is bonded to one O and one OH of the face's own", "molecules": ["AlEt₃, triethylaluminium", "H, hydrogen atom", "C₂H₆, ethane"], "series": [{"series": "on several surfaces: first AlEt₃ monomer binds at X–H and loses Et as C₂H₆; and in this step an H atom takes the grafted group's Et, as C₂H₆", "what_changes": "the surface", "here": "α-cristobalite SiO₂(101) with 4.9 single silanols per nm²"}, {"series": "on α-cristobalite SiO₂(101) with 4.9 single silanols per nm²: first MEt₃ binds at O–H and loses Et as C₂H₆; and in this step an H atom takes the grafted group's Et, as C₂H₆", "what_changes": "the central atom M", "here": "Al"}, {"series": "on α-cristobalite SiO₂(101) with 4.9 single silanols per nm²: first AlL₃ binds at O–H and loses L as HL; and in this step an H atom takes the grafted group's L, as HL", "what_changes": "the ligand L", "here": "Et"}], "method": {"slab": "The slab was cut from the bulk crystal, with two sheets of tetrahedra. Its lowest layers are held at the bulk's places, and their cut bonds are capped with H. Its top was annealed with the learned potential PET-MAD-S 1.6, and r²SCAN+rVV10 then chose among several forms. The cell has r²SCAN+rVV10's own lattice constants. For this record DFT relaxed all but the 40 held atoms of the slab's 126 (AlSi₃₂C₄H₂₅O₆₄), in a periodic cell of 12.86 by 12.86 Å at 99° (1.63 nm²) that is 25 Å high. Any DFT that went into making the slab beforehand, as for its lattice constants, was done in our DFT code, another plane-wave PAW code.", "dft": "Plane-wave PAW DFT in VASP 6.6.1, with a cutoff of 500 eV, the Γ point alone, Gaussian smearing of 0.01 eV and a dipole correction. Each gas is one molecule in a box, at the same cutoff. The PAW datasets are VASP's Al, C_GW_new, H_GW, O_GW_new and Si, whose projectors are applied in real space on slabs. Structures were converged on r²SCAN+rVV10's own forces, to 0.03 eV/Å unless a doubt says otherwise, by our optimiser, in which a learned potential only chooses the next point. Each energy is then a single point from a fresh start, with its total moment held at a whole number. Where a closed shell on a slab had orbitals that polarise easily, or a narrow gap, a start with opposed moments was tried too, and a triplet if that won, if the gap was narrow or, in r²SCAN+rVV10, if one atom had filled and empty levels close together. A molecule with a small gap was tried at other total moments. Other methods began from r²SCAN+rVV10's moments, and on a slab kept an open shell's total. The lowest state is given, and that search can miss a lower one. The values in HSE06-D3(BJ), rev-vdW-DF2 and RPBE are such single points on r²SCAN+rVV10's structures, and not those methods' own minima or saddles. RPBE has no dispersion term, so can put a state that dispersion binds, as it does a large adsorbed molecule, far too high. Short launches in RPBE start each run, seed its spins, and print the charges of r²SCAN+rVV10's orbitals, which they then hold still. Their energies and forces, of which VASP can warn, aren't used.", "search": "Paths were searched with the potential PET-MAD (PET-MAD-S 1.6, learned from r²SCAN without spin), with D3(BJ) added. From 2 choices of reacting atoms it relaxed 160 poses with the bonds half made, tried to climb from 13 of them to saddles, and drove the bonds from 20 other starts, and found 8 paths, repeats included. One of the lowest paths was then tried in DFT. Each saddle has a negative curvature in DFT, and was followed down on both sides. A lower path, or another reaction altogether, may exist. Any barrier between the gas and the path's start wasn't searched for in DFT.", "zero_point_terms": "They are harmonic, from the vibrations of 15 atoms at and around the reacting bonds, with all the others held. Each is for r²SCAN+rVV10's own states, and needn't suit a method whose value is between others. DFT's are from central differences of 0.03 Å, which soften the turning of an X–H, so that a free H₂'s or HF's reads up to about 200i cm⁻¹. "}, "known_errors": ["This sort of step hasn't been checked against measurements. Where 17 of our saddles' energies from the gas were set against experiments, mostly for small molecules on silicon and metals, r²SCAN+rVV10 was off by 0.38 eV on average (70% of their mean size), and too low in 16. On the same structures the error was 0.30 eV (55%) in rev-vdW-DF2, 0.28 eV (51%) in RPBE. These checks, and any counts of repeated searches, are from calculations in our DFT code, another code. On our DFT code's structures for 81 cases, VASP's barriers and energies differed from that code's by a mean 0.016 eV in r²SCAN+rVV10 (1.4% of their mean size), by 0.009 eV or less in HSE06-D3(BJ) and RPBE (under 1%), and by 0.031 eV in rev-vdW-DF2 (3%). In the 38 quickest of 64 cases that were repeated whole, r²SCAN+rVV10's values differed by a median 0.013 eV (1%). But three of those searches ended with another path or site, and had values up to fourfold, or 1.5 eV, apart.", "In 97 random steps of this kind, searched with one potential, a second search with twice the tries found a path more than 0.1 eV lower, or one with no barrier, in 16, where barriers averaged 0.9 eV. Three slower ones hadn't ended, and neither search can find a mechanism that wasn't among its routes.", "In our DFT code, a finer k-mesh moved barriers and reaction energies by under 0.01 eV on average (under 1%), and by 0.17 eV at most.", "Energies are electronic ones, extrapolated to no smearing, with no zero-point, thermal or entropy terms and no spin–orbit coupling. They hold for this slab and coverage, and the slab's size wasn't varied for this case."], "reacting_bonds": {"site_and_mechanism": "at the ligand's C", "bonds_to_form": ["H127–C121"], "bonds_to_break": ["Al112–C121"]}, "outcome": "One saddle was found on the path.", "values": [{"quantity": "barrier", "definition": "The energy of the saddle less that of intermediate 1. That minimum lies above the reactants apart in HSE06-D3(BJ), so there the rise from the gas is larger.", "eV": {"r²SCAN+rVV10": 0.83, "HSE06-D3(BJ)": 0.85, "rev-vdW-DF2": 0.67, "RPBE": 0.69}, "agreement": "The slab's 3 methods with dispersion span 0.18 eV, or 22% of r²SCAN+rVV10's value.", "zero_point_term_to_add_eV": {"r²SCAN+rVV10": 0.06}}, {"quantity": "saddle's energy from the gas", "definition": "The energy of the saddle less that of the reactants apart. It's negative where the saddle lies below the gas's level.", "eV": {"r²SCAN+rVV10": 0.77, "HSE06-D3(BJ)": 0.9, "rev-vdW-DF2": 0.61, "RPBE": 0.75}, "agreement": "The slab's 3 methods with dispersion agree on the sign, and span 0.29 eV, or 38% of r²SCAN+rVV10's value. RPBE, without dispersion, has the same sign as r²SCAN+rVV10.", "zero_point_term_to_add_eV": {"r²SCAN+rVV10": 0.07}}, {"quantity": "reverse barrier", "definition": "The energy of the saddle less that of the path's end.", "eV": {"r²SCAN+rVV10": 2.06, "HSE06-D3(BJ)": 2.15, "rev-vdW-DF2": 2.03, "RPBE": 2.07}, "agreement": "The slab's 3 methods with dispersion span 0.12 eV, or 6% of r²SCAN+rVV10's value.", "zero_point_term_to_add_eV": {"r²SCAN+rVV10": -0.21}}, {"quantity": "largest rise", "definition": "Each method's own largest rise from one state to a later one, between the reactants and the products, among the states that it calculated. In r²SCAN+rVV10 it's from intermediate 1 to the saddle.", "eV": {"r²SCAN+rVV10": 0.83, "HSE06-D3(BJ)": 0.9, "rev-vdW-DF2": 0.67, "RPBE": 0.75}, "agreement": "The slab's 3 methods with dispersion span 0.23 eV, or 28% of r²SCAN+rVV10's value.", "zero_point_term_to_add_eV": {"r²SCAN+rVV10": 0.06}}, {"quantity": "adsorption energy", "definition": "The energy of intermediate 1 less that of the reactants apart. It's negative where the gas binds, before it reacts. Only places near the reacting sites were searched.", "eV": {"r²SCAN+rVV10": -0.06, "HSE06-D3(BJ)": 0.06, "rev-vdW-DF2": -0.07, "RPBE": 0.06}, "agreement": "The slab's 3 methods with dispersion disagree on the sign, and span 0.13 eV. RPBE, without dispersion, has the opposite sign to r²SCAN+rVV10.", "zero_point_term_to_add_eV": {"r²SCAN+rVV10": 0.01}}, {"quantity": "reaction energy", "definition": "The energy of the products apart less that of the reactants apart. It's negative where the step releases energy. The surface after was relaxed from this path's end, and may not be in its lowest form.", "eV": {"r²SCAN+rVV10": -1.01, "HSE06-D3(BJ)": -0.95, "rev-vdW-DF2": -1.16, "RPBE": -1.48}, "agreement": "The slab's 3 methods with dispersion agree on the sign, and span 0.21 eV, or 21% of r²SCAN+rVV10's value. RPBE, without dispersion, has the same sign as r²SCAN+rVV10.", "zero_point_term_to_add_eV": {"r²SCAN+rVV10": 0.26}}, {"quantity": "reaction energy before anything leaves", "definition": "The energy of the path's end less that of the reactants apart.", "eV": {"r²SCAN+rVV10": -1.29, "HSE06-D3(BJ)": -1.24, "rev-vdW-DF2": -1.42, "RPBE": -1.31}, "agreement": "The slab's 3 methods with dispersion agree on the sign, and span 0.18 eV, or 14% of r²SCAN+rVV10's value. RPBE, without dispersion, has the same sign as r²SCAN+rVV10.", "zero_point_term_to_add_eV": {"r²SCAN+rVV10": 0.28}}, {"quantity": "desorption energy of what leaves", "definition": "The energy of the products apart less that of the path's end. It includes the surface's relaxation afterwards, and no barrier to it was searched for.", "eV": {"r²SCAN+rVV10": 0.29, "HSE06-D3(BJ)": 0.3, "rev-vdW-DF2": 0.26, "RPBE": -0.17}, "agreement": "The slab's 3 methods with dispersion agree on the sign, and span 0.04 eV, or 14% of r²SCAN+rVV10's value. RPBE, without dispersion, has the opposite sign to r²SCAN+rVV10.", "zero_point_term_to_add_eV": {"r²SCAN+rVV10": -0.02}}], "rate_constants": {"about": "log₁₀ of rates in s⁻¹ over one saddle at one site, by harmonic transition-state theory. Each takes its method's energies, and r²SCAN+rVV10's quantum vibrations of the atoms that the zero-point terms cover, with those under 50 cm⁻¹ raised to that. The spread is that of the methods with dispersion. It isn't the whole error, since tunnelling, other paths, anharmonic motion and the other atoms' entropy are left out. None is given where a barrier is too low for the theory, or from a molecule that the method binds by under 3kT. They haven't been checked against measurements, and aren't rates of growth or etching.", "tables": [{"of": "From the gas over the saddle. It's for a free site and an ideal gas at 1 Torr, and holds while adsorbed molecules mostly desorb again. None is given where they would mostly fill the site.", "rates": [{"celsius": 100, "log10_per_second": {"r²SCAN+rVV10": -5.4, "HSE06-D3(BJ)": -7.1, "rev-vdW-DF2": -3.1, "RPBE": -5.1}, "spread_in_decades": 4.0}, {"celsius": 200, "log10_per_second": {"r²SCAN+rVV10": -3.0, "HSE06-D3(BJ)": -4.4, "rev-vdW-DF2": -1.2, "RPBE": -2.8}, "spread_in_decades": 3.2}, {"celsius": 300, "log10_per_second": {"r²SCAN+rVV10": -1.5, "HSE06-D3(BJ)": -2.6, "rev-vdW-DF2": 0.0, "RPBE": -1.3}, "spread_in_decades": 2.6}, {"celsius": 400, "log10_per_second": {"r²SCAN+rVV10": -0.4, "HSE06-D3(BJ)": -1.4, "rev-vdW-DF2": 0.9, "RPBE": -0.2}, "spread_in_decades": 2.3}]}, {"of": "Backwards from the path's end over the saddle. The molecule can desorb instead, so this doesn't rank gases by how readily they react.", "rates": [{"celsius": 100, "log10_per_second": {"r²SCAN+rVV10": -12.8, "HSE06-D3(BJ)": -13.9, "rev-vdW-DF2": -12.3, "RPBE": null}, "spread_in_decades": 1.6}, {"celsius": 200, "log10_per_second": {"r²SCAN+rVV10": -7.5, "HSE06-D3(BJ)": -8.3, "rev-vdW-DF2": -7.1, "RPBE": null}, "spread_in_decades": 1.2}, {"celsius": 300, "log10_per_second": {"r²SCAN+rVV10": -4.0, "HSE06-D3(BJ)": -4.7, "rev-vdW-DF2": -3.6, "RPBE": null}, "spread_in_decades": 1.1}, {"celsius": 400, "log10_per_second": {"r²SCAN+rVV10": -1.5, "HSE06-D3(BJ)": -2.1, "rev-vdW-DF2": -1.2, "RPBE": null}, "spread_in_decades": 0.9}]}]}, "notes": ["Where two minima follow each other on the path, the saddle between them wasn't located. They can differ in conformation or in bonding.", "In the potential, 8 of the 8 paths that were found reached the product with no saddle.", "HSE06-D3(BJ)'s exact exchange is on VASP's coarser grid (PRECFOCK = Fast). "], "states": {"about": "All of these are r²SCAN+rVV10's, unless a key names another method. An atom's number is its place in the cell, and a bonded neighbour is any atom within about 1.3 times the sum of the covalent radii, which at a saddle can be a mere contact. Energies count from the surface before the step, with any arriving gas far away. An imaginary wavenumber is from DFT's curvature along a direction that the optimiser's model gave, so its size is roughly a lower limit. Stiff vibrations are the harmonic ones above 1300 cm⁻¹, of the atoms around the reacting bonds alone. An atom's moment is that within its Voronoi cell. A slab's gap and edges are those of the whole thin slab at its k-points, surface states and underside included, so they aren't the material's own. Where a molecule has no bound empty level, its LUMO is a state of its box. The dipole is the whole cell's, and is positive where its positive end is on top. Bader's charges are from VASP's smooth valence density, in basins that critic2 found, and in tests lay up to 0.23 e from those of our DFT code (about 6% of Si's, and 10% of H's). ", "in_order": [{"state": "the surface before the step", "is": "a minimum", "lengths_Å": {"Al112–C121": 1.96}, "bonded_neighbours_Å": {"Al112": "O98 1.75, O104 2.01, C121 1.96, C114 1.97", "C121": "H125 1.10, H126 1.10, C120 1.54, Al112 1.96"}, "bader_charges_e": {"Al112": 2.36, "C121": -0.67}, "gap_eV": {"r²SCAN+rVV10": 4.27, "HSE06-D3(BJ)": 5.11}, "band_edges_from_the_vacuum_eV": {"r²SCAN+rVV10": {"highest_filled": -5.91, "lowest_empty": -1.64}, "HSE06-D3(BJ)": {"highest_filled": -6.53, "lowest_empty": -1.42}}, "dipole_e_Å": -0.14}, {"state": "the arriving gas", "is": "an atom of H", "bonded_neighbours_Å": {"H127": "none"}, "bader_charges_e": {"H127": 0.0}, "moments_muB": {"molecule": 1.0, "H127": 1.0}}, {"state": "the path's start", "is": "a minimum", "energy_eV": -0.04, "lengths_Å": {"H127–C121": 2.81, "Al112–C121": 1.97}}, {"state": "intermediate 1", "is": "a minimum", "energy_eV": -0.06, "lengths_Å": {"H127–C121": 2.56, "Al112–C121": 1.96}, "bonded_neighbours_Å": {"Al112": "O98 1.75, O104 2.01, C121 1.96, C114 1.97", "C121": "H125 1.10, H126 1.13, C120 1.53, Al112 1.96", "H127": "none"}, "bader_charges_e": {"Al112": 2.36, "C121": -0.66, "H127": -0.04}, "moments_muB": {"cell": 1.0, "H127": 0.83, "C121": 0.11}, "gap_eV": {"r²SCAN+rVV10": 3.14, "HSE06-D3(BJ)": 4.17}, "dipole_e_Å": -0.26}, {"state": "the saddle", "is": "a saddle", "energy_eV": 0.77, "lengths_Å": {"H127–C121": 1.5, "Al112–C121": 2.15}, "angles_deg": {"Al112–C121–H127": 155}, "imaginary_wavenumber_per_cm": 1168, "bonded_neighbours_Å": {"Al112": "O98 1.75, O104 2.05, C114 1.97, C121 2.15", "C121": "H125 1.09, H126 1.10, C120 1.53, Al112 2.15", "H127": "none"}, "bader_charges_e": {"Al112": 2.23, "C121": -0.56, "H127": -0.11}, "moments_muB": {"cell": 1.0, "H127": 0.51, "Al112": 0.21}, "gap_eV": {"r²SCAN+rVV10": 1.32, "HSE06-D3(BJ)": 1.75}, "dipole_e_Å": -0.36}, {"state": "the path's end", "is": "a minimum", "energy_eV": -1.29, "lengths_Å": {"H127–C121": 1.09, "Al112–C121": 4.22}, "bonded_neighbours_Å": {"Al112": "O98 1.75, O104 2.05, C114 1.98", "C121": "H127 1.09, H126 1.09, H125 1.09, C120 1.52", "H127": "C121 1.09"}, "bader_charges_e": {"Al112": 1.65, "C121": 0.1, "H127": -0.01}, "moments_muB": {"cell": 1.0, "Al112": 0.66}, "gap_eV": {"r²SCAN+rVV10": 2.02, "HSE06-D3(BJ)": 2.47}, "dipole_e_Å": -0.13}, {"state": "the surface after the step", "is": "a minimum", "stiff_vibrations_per_cm": [1469, 2931, 3001, 3545], "bonded_neighbours_Å": {"Al112": "O98 1.75, O104 2.04, C114 1.98"}, "bader_charges_e": {"Al112": 1.65}, "moments_muB": {"cell": 1.0, "Al112": 0.69}, "gap_eV": {"r²SCAN+rVV10": 2.02, "HSE06-D3(BJ)": 2.49}, "band_edges_from_the_vacuum_eV": {"r²SCAN+rVV10": {"highest_filled": -4.15, "lowest_empty": -2.12}, "HSE06-D3(BJ)": {"highest_filled": -4.46, "lowest_empty": -1.97}}, "dipole_e_Å": -0.15}, {"state": "the leaving gas", "is": "a molecule of C₂H₆", "lengths_Å": {"H127–C121": 1.09}, "bonded_neighbours_Å": {"C121": "H126 1.09, H127 1.09, H125 1.09, C120 1.52", "H127": "C121 1.09"}, "bader_charges_e": {"C121": 0.1, "H127": -0.01}, "homo_lumo_gap_eV": {"r²SCAN+rVV10": 8.33, "HSE06-D3(BJ)": 8.75}}]}, "structures": {"about": "Positions in Å of the reacting groups and the atoms that hold them, with the vacuum along +z. The slab is periodic in its plane, so two bonded atoms may be printed a cell apart. The minima and saddles are r²SCAN+rVV10's.", "the path's start": "O98 1.60 11.33 13.84; O104 4.58 11.39 14.04; Al112 2.85 11.48 15.06; C114 3.08 13.28 15.84; C120 2.27 8.65 15.75; C121 2.98 9.92 16.24; H122 2.26 7.85 16.51; H123 1.23 8.85 15.48; H124 2.76 8.24 14.87; H125 4.03 9.68 16.48; H126 2.55 10.22 17.21; H127 2.59 9.34 18.96", "the saddle": "O98 1.57 11.32 13.83; O104 4.60 11.38 14.05; Al112 2.82 11.40 15.06; C114 3.03 13.17 15.90; C120 2.20 8.60 15.74; C121 2.49 9.87 16.53; H122 1.98 7.74 16.40; H123 1.33 8.73 15.09; H124 3.04 8.33 15.10; H125 3.42 10.00 17.07; H126 1.68 10.58 16.77; H127 1.96 9.32 17.83", "the path's end": "O98 1.61 11.30 13.83; O104 4.62 11.39 14.06; Al112 2.84 11.33 15.07; C114 2.97 13.12 15.91; C120 -0.73 8.87 15.38; C121 -1.18 10.26 15.78; H122 -1.06 8.11 16.09; H123 -1.12 8.60 14.39; H124 0.36 8.80 15.31; H125 -0.77 10.54 16.76; H126 -0.85 11.01 15.06; H127 -2.27 10.33 15.85"}, "run_times": ["search for the lowest product with the learned potential PET-MAD and D3(BJ), 2 runs (127 to 134 atoms): 448 to 576 s each on 16 vCPUs (AMD EPYC).", "first guesses at the step's saddles with the learned potential PET-MAD and D3(BJ) (134 atoms): 420 s on 16 vCPUs (AMD EPYC).", "relaxations with a learned potential, and not DFT (126 atoms): 60 s on one shared H100.", "checks of the proposed structures with the learned potential PET-MAD and D3(BJ) (134 atoms): 118 s on 8 vCPUs (Intel Xeon).", "r²SCAN+rVV10 relaxation in VASP, with the learned potential PET-MAD choosing the steps (112 atoms): 765 s on 16 vCPUs (AMD EPYC).", "r²SCAN+rVV10 single point in VASP, after a rough start in RPBE, 14 runs (112 to 127 atoms): 261 to 1,195 s each on 32 vCPUs (AMD EPYC, Intel Xeon).", "r²SCAN+rVV10 relaxation of a molecule in VASP, with the learned potential PET-MAD choosing the steps, 5 runs (1 to 22 atoms): 104 to 2,821 s each on 8 vCPUs (AMD EPYC, Intel Xeon).", "r²SCAN+rVV10 single point of a molecule in VASP, after a rough start in RPBE, 4 runs (1 to 22 atoms): 136 to 206 s each on 8 vCPUs (AMD EPYC, Intel Xeon).", "r²SCAN+rVV10 relaxation in VASP, with the learned potential PET-MAD choosing the steps, 9 runs (119 to 126 atoms): 343 to 3,126 s each on 32 vCPUs (AMD EPYC).", "search for the step's paths with the learned potential PET-MAD and D3(BJ) (127 atoms): 3,558 s on 16 vCPUs (AMD EPYC).", "r²SCAN+rVV10 search for saddles and their ends in VASP, with the learned potential PET-MAD choosing the steps (127 atoms): 17,409 s on 32 vCPUs (AMD EPYC).", "rev-vdW-DF2 single point of a molecule in VASP, after a rough start in RPBE, 2 runs (1 to 8 atoms): 48 to 63 s each on 8 vCPUs (AMD EPYC, Intel Xeon).", "RPBE single point of a molecule in VASP, after a rough start in RPBE, 2 runs (1 to 8 atoms): 26 to 33 s each on 8 vCPUs (AMD EPYC, Intel Xeon).", "HSE06-D3(BJ) single point of a molecule in VASP, after a rough start in RPBE, 2 runs (1 to 8 atoms): 40 to 47 s each on 8 vCPUs (Intel Xeon).", "rev-vdW-DF2 single point in VASP, after a rough start in RPBE, 5 runs (119 to 127 atoms): 211 to 601 s each on 16 vCPUs (AMD EPYC).", "RPBE single point in VASP, after a rough start in RPBE, 5 runs (119 to 127 atoms): 311 to 667 s each on 16 vCPUs (AMD EPYC).", "HSE06-D3(BJ) single point in VASP, after a rough start in RPBE, 5 runs (119 to 127 atoms): 620 to 1,082 s each on 32 vCPUs (AMD EPYC, Intel Xeon).", "r²SCAN+rVV10 force constants by finite differences in VASP, 5 runs (119 to 127 atoms): 5,369 to 17,776 s each on 32 vCPUs (AMD EPYC, Intel Xeon).", "r²SCAN+rVV10 force constants by finite differences in VASP, 2 runs (1 to 8 atoms): 332 to 2,473 s each on 8 vCPUs (AMD EPYC, Intel Xeon)."]}